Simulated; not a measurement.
{"formula": "CsAuSiS3", "space_group": "C2/m", "property": "electric field gradients and quadrupole couplings", "method": {"name": "r²SCAN+rVV10", "program": "dft", "known_error": "These runs use's own PAW data, which differ from the ground state's."}, "notes": ["The gradients are for atoms at rest. Vzz is the tensor's principal value of largest size. A coupling is the size of eQVzz/h, for the isotope's tabulated quadrupole moment Q (Stone, IAEA, INDC(NDS)-0833, 2021). A site's number counts its element's sites in the structure's order.", "Spin–orbit coupling is left out, which can move the gradients at and beside Au. In our tests it moved some heavy elements' by next to nothing, and Bi's in Bi₂Se₃ by over half.", "The remaining notes are on the crystal's structure and ground state.", "The gap in r²SCAN+rVV10 is typically 20 to 30% too narrow, by our tests."], "caution": "Some of these results are doubtful; see the notes after them.", "values": {"sites": {"Cs": {"Vzz_1e21_V_per_m2": 8.6, "asymmetry": 0.13, "isotope": "133Cs", "quadrupole_coupling_size_MHz": 0.713, "highest_NQR_line_MHz": 0.153}, "Au": {"Vzz_1e21_V_per_m2": -57.9, "asymmetry": 0.01, "Vzz_axis": "towards a neighbouring S", "isotope": "197Au", "quadrupole_coupling_size_MHz": 766, "highest_NQR_line_MHz": 383}, "Si": {"Vzz_1e21_V_per_m2": -3.02, "asymmetry": 0.87}, "S1": {"Vzz_1e21_V_per_m2": -13.0, "asymmetry": 0.37, "isotope": "33S", "quadrupole_coupling_size_MHz": 21.8, "highest_NQR_line_MHz": 11.2}, "S2": {"Vzz_1e21_V_per_m2": -12.2, "asymmetry": 0.6, "isotope": "33S", "quadrupole_coupling_size_MHz": 20.5, "highest_NQR_line_MHz": 10.9}}}, "structure": {"cell": {"a": 12.875, "b": 7.178, "c": 7.936, "beta": 113.75}, "sites": [["Cs", "4i", 0.1606, 0, 0.7528], ["Au", "4g", 0, 0.258, 0], ["Si", "4i", 0.4382, 0, 0.6144], ["S", "4i", 0.3807, 0, 0.3162], ["S", "8j", 0.1145, 0.248, 0.3096]], "relaxed_in": "r²SCAN+rVV10", "starting_structure": "a calculated one from the Alexandria database"}, "ground_state": {"method": "r²SCAN+rVV10", "program": "dft", "energy_above_hull_meV_per_atom": 0, "magnetic_order": "none"}, "notes_on_the_results": {"notes": ["By Löwdin's projections in the DFT code, Au's d orbitals hold 9.67 electrons, and dxy + dx²−y² − (dxz + dyz)/2 − dz² is +0.25, with z along the axis of Vzz. These counts move charge from anions to cations, so they compare only between sites with like neighbours, and to about 0.03 electron. A positive imbalance makes Vzz more positive, but uneven p orbitals, which aren't counted, often outweigh it.", "The gradient at Au is less sure than the known error says. Those of linear gold(I) were 11 to 38% too small, and those of square-planar gold(III) up to 1.9 mm/s off, most of all where the measured one is near zero.", "Where the asymmetry is near 1, Vzz's sign and axis say little."]}, "run_times": {"this_property": ["r²SCAN+rVV10 single point with electric field gradients (12 atoms, 120 k-points): 28 s on 4 vCPUs (Intel Xeon).", "r²SCAN+rVV10 single point (12 atoms, 120 k-points): 16 s on 16 vCPUs (Intel Xeon).", "Together these used 6.1 vCPU-minutes."]}}